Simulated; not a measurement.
{"formula": "CaSi2", "space_group": "R-3m", "property": "surface energy and work function", "of": {"face": "(0 0 0 1)", "terminations": ["Ca, with Si at 2.16 Å beneath it as cut", "Si, with Si at 0.96 Å beneath it as cut"]}, "method": {"name": "r²SCAN on a slab", "program": "dft", "known_error": "In our r²SCAN tests, work functions were 0.2 eV too low on average and up to 0.7 (37 faces of 16 crystals), and five elements' mean surface energies within 21% of measurement; compounds' are untested."}, "notes": ["The surface stress is rough: in our test on one face of a metal, it went from 0.8 to 1.9 N/m with the mesh and the thickness.", "The cut breaks 31.4 Ca–Si (3.09 to 3.12 Å) bonds per nm², for the two new faces together.", "The slab's two sides differ, so its energy and stress are their means, and any pair of numbers is in the order of the terminations.", "The slab is bare and stoichiometric. A learned potential (PET-OMat) chose its cut and starting positions, from which r²SCAN relaxed it, with its middle held. A reconstruction may have been missed, and no other thickness was tried."], "structure": {"cell": {"a": 3.837, "c": 15.823}, "sites": [["Ca", "3a", 0, 0, 0], ["Si", "6c", 0, 0, 0.197]], "relaxed_in": "r²SCAN", "starting_structure": "a calculated one from the Materials Project", "slab": {"atoms": 9, "thickness_A": 15.8, "surface_cell": {"a": 3.84, "b": 3.84, "gamma": 120.0}}}, "values": {"mean_surface_energy_J_per_m2": 1.47, "work_function_eV": [3.64, 4.86], "mean_tensile_surface_stress_averaged_over_directions_N_per_m": 0.0, "outer_atoms_move_out_from_slab_middle_A": [{"Ca": -0.03}, {"Si": -0.08}]}, "ground_state": {"method": "r²SCAN", "program": "dft", "energy_above_hull_meV_per_atom": 0, "magnetic_order": "none"}, "notes_on_the_results": {"notes": ["Another cut of this face gives 1.21 J/m²."]}, "run_times": {"this_property": ["The learned potential PET-OMat, first guess at the structure, which DFT may not use (3 atoms): 11 s on 4 vCPUs (AMD EPYC).", "The learned potential PET-OMat, screening and relaxations of candidate slabs, 3 runs (at most 112 atoms): from 17 s (1 face) to 93 s (12 faces) on 16 vCPUs, summing to 2.2 min.", "r²SCAN relaxation in a fixed cell, 4 runs (cell with vacuum): from 7 s (9 atoms, 100 k-points, 4 steps) to 33 s (36 atoms, 25 k-points, 5 steps) on 16 vCPUs (AMD EPYC), summing to 65 s.", "r²SCAN single point, 5 runs: from 13 s (18 atoms, 135 k-points, cell with vacuum) to 32 s (36 atoms, 56 k-points, cell with vacuum) on 16 vCPUs (AMD EPYC), summing to 1.7 min.", "r²SCAN single point, 3 runs: from 17 s (3 atoms, 2,925 k-points) to 41 s (3 atoms, 4,500 k-points) on 4 vCPUs (AMD EPYC), summing to 76 s.", "r²SCAN single point with band energies (18 atoms, 135 k-points, bands at 26 k-points, cell with vacuum): 23 s on 16 vCPUs (AMD EPYC).", "Together these used 91 vCPU-minutes.", "These runs were for 4 cuts of its faces together."]}}